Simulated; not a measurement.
{"formula": "Rb3SbS3", "space_group": "P2_13", "property": "band gap", "method": {"name": "HSE06, without phonons or spin–orbit coupling, but for the values that name the coupling", "program": "dft", "known_error": "In our tests on 150 semiconductors to which it gave 1 to 4 eV, HSE06 missed the measured gap by 0.3 eV on average, and was up to about 1 eV too narrow in ionic ones."}, "notes": ["HSE06's band edges were sought on its k-mesh, at points where the ground state's bands lie at or near their edges, and where its own levels pointed to a narrower gap. So a place that symmetry doesn't fix is usually taken from those bands, and is only rough.", "The change that spin–orbit coupling makes to the gap is from HSE06 made self-consistent with it.", "Coordinates of k are in the reciprocal axes of the conventional cell."], "structure": {"cell": {"a": 9.769}, "sites": [["Rb", "4a", 0.0601, 0.0601, 0.0601], ["Rb", "4a", 0.5656, 0.5656, 0.5656], ["Rb", "4a", 0.8216, 0.8216, 0.8216], ["Sb", "4a", 0.2789, 0.2789, 0.2789], ["S", "12b", 0.0406, 0.2553, 0.3483]], "relaxed_in": "r²SCAN+rVV10", "starting_structure": "a calculated one from the Materials Project"}, "values": {"band_gap_eV": 3.57, "gap_type": "indirect", "valence_top_at": "near k = (0.43, 0, 0)", "conduction_bottom_at": "R", "least_direct_gap_eV": 3.66, "least_direct_gap_at": "near k = (0.33, 0.33, 0.33)", "band_gap_with_spin_orbit_eV": 3.53, "least_direct_gap_with_spin_orbit_eV": 3.61}, "ground_state": {"method": "r²SCAN+rVV10", "program": "dft", "energy_above_hull_meV_per_atom": 0, "band_gap_eV": 3.01, "band_gap_with_spin_orbit_eV": 2.98, "magnetic_order": "none"}, "run_times": {"this_property": ["HSE06 single point with band energies (28 atoms, 2×2×2 k-mesh, bands at 2 k-points): 36 s on 32 vCPUs (AMD EPYC).", "HSE06 single point with band energies (28 atoms, 4 k-points, bands at 4 k-points): 87 s on 16 vCPUs (AMD EPYC).", "HSE06+SOC single point with band energies (28 atoms, 4 k-points, bands at 4 k-points): 7.1 min on 32 vCPUs (AMD EPYC).", "Together these used 4.5 vCPU-hours."]}}